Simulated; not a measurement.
{"formula": "BP", "space_group": "F-43m", "property": "a dopant's or impurity's charge states, levels and formation energy", "of": {"defect": "W on B's site"}, "series": ["Guests on B's site in BP (F-43m)", "W on B's site in different crystals"], "results": {"r²SCAN": {"method": {"name": "r²SCAN supercell at one k-point, searched from several starting structures in PBEsol, corrected for its size, and set against HSE06's band edges, with the energies of the states that are stable or nearly so from a larger supercell of 128 atoms at four k-points", "program": "VASP 6.6.1 for the supercells and the alignment of the band edges, and our DFT code for the host's permittivities, gap in HSE06 and competing phases, with our own scripts for the search, the relaxations and the size correction", "known_error": "As it's run here, against 33 measured levels of 4d and 5d metals on a site (21 in Si or Ge), this method was 0.18 eV off on average, or 14% of the gap (35% at worst), and mostly too high, where guessing mid-gap is 26% off. Any that it didn't find in the gap (5) count as at its edge. That passed our mark. The tests of the method as it's run here weren't blind: the calculation, and our rules for which values count, were refined after results on those cases had been seen, though nothing was fitted to them. Formation energies were checked only for 8 interstitial 3d metals in Si, and were 0.43 eV (16%) from measured ones on average, and mostly too low.", "formation_energies": "They are VASP's, all lowered by 0.11 eV, which is our DFT code's difference from it on single points at a charge of 0, each with its own elements. That is because VASP's PAW files here are lighter."}, "values": {"host_band_gap_in_HSE06_eV": 1.96, "stable_charges": [1, 0, -1], "transition_levels": [{"charges": "+1/0", "above_valence_band_eV": 0.89, "below_conduction_band_eV": 1.07}, {"charges": "0/-1", "above_valence_band_eV": 1.52, "below_conduction_band_eV": 0.44}], "formation_energy_with_fermi_level_at_valence_band_top_eV": {"+3": 5.78, "+2": 5.36, "+1": 4.87, "0": 5.76, "-1": 7.28}, "formation_energy_with_fermi_level_in_mid_gap_eV": 5.76, "growth_for_these_energies": {"favours_the_defect": "most", "chemical_potentials_from_elements_at_0_K_eV": {"W": -0.43, "B": -0.56}, "in_equilibrium_with": ["solid WP (structure by analogy)"]}, "unpaired_electrons": {"+1": 2, "0": 1, "-1": 0}, "capture_of_a_carrier": {"check_of_the_relaxation_energy": {"method": "r²SCAN in VASP, on its own structures, corrected for each cell's size", "in_the_first_supercell_at_one_k_point_eV": 0.09, "in_128_atoms_with_four_k_points_eV": 0.06, "note": "With those four the defect's level is a partly filled band, which can hide a real Jahn–Teller distortion, so that cell's value may itself be too low."}, "charge_before": 1, "captures": "electron", "zero_phonon_line_eV": 1.07, "relaxation_energy_eV": 0.09, "mean_phonon_energy_meV": 67, "huang_rhys_factor": 1.3, "classical_barrier_to_nonradiative_capture_eV": 2.79, "emission_peak_if_radiative_eV": 0.98, "emission_width_at_300_K_eV": 0.19}}, "bader_charges": {"method": "Bader's partition of r²SCAN's density in our DFT code, on VASP's structures and spins, in units of e. They are usually much smaller than formal charges.", "by_the_cell's_charge": {"+1": {"guest": 0.94, "atom_that_it_replaces": 0.68, "nearest_neighbours": [{"element": "P", "count": 4, "mean_charge": -0.81, "in_the_perfect_crystal": -0.68}]}, "0": {"guest": 0.76, "atom_that_it_replaces": 0.68, "nearest_neighbours": [{"element": "P", "count": 4, "mean_charge": -0.72, "in_the_perfect_crystal": -0.68}]}, "−1": {"guest": 0.63, "atom_that_it_replaces": 0.68, "nearest_neighbours": [{"element": "P", "count": 4, "mean_charge": -0.65, "in_the_perfect_crystal": -0.68}]}}}, "second_code": {"method": "Our DFT code repeated the stable states in r²SCAN as single points on VASP's structures and spins, with its own PAW files and its own energies of the elements. It then searched each for a lower electronic state, with the spin free and the atoms held. The structures, the band edges, any change in a larger supercell and any hydrogen-like estimate are taken from the first calculation, so those aren't checked.", "levels_above_valence_band": {"(+1/0)": {"VASP_eV": 0.89, "dft_eV": 0.88, "difference_as_percent_of_the_gap": -0.9}, "(0/−1)": {"VASP_eV": 1.52, "dft_eV": 1.5, "difference_as_percent_of_the_gap": -1.1}}, "formation_energy_from_the_elements_in_mid_gap": {"VASP_eV": 5.98, "dft_eV": 5.88, "difference_as_percent": -1.8}, "search_by_charge": {"+1": "It found no state more than 0.05 eV lower.", "0": "It found no state more than 0.05 eV lower.", "−1": "It found no state more than 0.05 eV lower."}}, "g0w0": {"method": "Our DFT code ran G₀W₀ from r²SCAN, without spin–orbit coupling, on the host's own cell, with a k-mesh of 5×5×5, and on the defect's closed shells, with the supercell's 54 sites and one k-point. A closed shell's quasiparticle gives the level with the atoms held, and our own code corrects that for the cell's size, taking its charge as a point. VASP's energy of the relaxation that follows is added where an electron leaves, and subtracted where one arrives. A level that takes several electrons at once is the mean of its steps. These levels weren't converged in the cell's size or checked against measurements, and a d or f level can depend strongly on the functional from which G₀W₀ starts.", "host's_gap_eV": 2.15, "levels": {"(0/−1)": {"r²SCAN's_level_as_percent_of_HSE06's_gap": 77, "G₀W₀'s_level_above_its_valence_band_eV": 1.69, "as_percent_of_its_gap": 78, "steps": [{"from_charge": -1, "to_charge": 0, "G₀W₀'s_level_with_the_atoms_held_eV": 1.77, "r²SCAN's_relaxation_energy_eV": 0.12, "change_in_a_larger_supercell_eV": -0.2}]}}}}, "HSE06": {"method": {"name": "HSE06 supercell at one k-point, with the atoms relaxed from where r²SCAN left them after a search in PBEsol, and corrected for its size, with r²SCAN's changes of energy in a larger supercell of 128 atoms at four k-points", "program": "Our DFT code, after the semilocal runs in VASP 6.6.1, with our own scripts for the search, the relaxations and the size correction", "known_error": "As it's run here, against 33 measured levels of 4d and 5d metals on a site (21 in Si or Ge), this method was 0.12 eV off on average, or 10% of the gap (32% at worst), and mostly too high, where guessing mid-gap is 26% off. Any that it didn't find in the gap (6) count as at its edge. That passed our mark. The tests of the method as it's run here weren't blind: the calculation, and our rules for which values count, were refined after results on those cases had been seen, though nothing was fitted to them."}, "values": {"host_band_gap_eV": 1.96, "stable_charges": [1, 0, -1], "transition_levels": [{"charges": "+1/0", "above_valence_band_eV": 0.82, "below_conduction_band_eV": 1.15}, {"charges": "0/-1", "above_valence_band_eV": 1.48, "below_conduction_band_eV": 0.48}], "capture_of_a_carrier": {"check_of_the_relaxation_energy": {"method": "r²SCAN in VASP, on its own structures, corrected for each cell's size", "in_the_first_supercell_at_one_k_point_eV": 0.09, "in_128_atoms_with_four_k_points_eV": 0.06, "note": "With those four the defect's level is a partly filled band, which can hide a real Jahn–Teller distortion, so that cell's value may itself be too low."}, "charge_before": 1, "captures": "electron", "zero_phonon_line_eV": 1.15, "relaxation_energy_eV": 0.08, "mean_phonon_energy_meV": null, "huang_rhys_factor": null, "classical_barrier_to_nonradiative_capture_eV": null, "emission_peak_if_radiative_eV": 1.07, "emission_width_at_300_K_eV": 0.15}}}, "DD-RSH-CAM": {"method": {"name": "DD-RSH-CAM supercell at one k-point, with the atoms relaxed from where r²SCAN left them after a search in PBEsol, and corrected for its size, with r²SCAN's changes of energy in a larger supercell of 128 atoms at four k-points", "program": "Our DFT code, after the semilocal runs in VASP 6.6.1, with our own scripts for the search, the relaxations and the size correction", "known_error": "As it's run here, against 31 measured levels of 4d and 5d metals on a site (21 in Si or Ge), this method was 0.17 eV off on average, or 13% of the gap (32% at worst), and mostly too high, where guessing mid-gap is 25% off. Any that it didn't find in the gap (6) count as at its edge. That passed our mark. It gave no value for 2 more. The tests of the method as it's run here weren't blind: the calculation, and our rules for which values count, were refined after results on those cases had been seen, though nothing was fitted to them."}, "values": {"host_band_gap_eV": 1.95, "stable_charges": [1, 0, -1], "transition_levels": [{"charges": "+1/0", "above_valence_band_eV": 0.84, "below_conduction_band_eV": 1.11}, {"charges": "0/-1", "above_valence_band_eV": 1.46, "below_conduction_band_eV": 0.49}]}}}, "formation_energy_from_the_elements_in_mid_gap": {"about": "The guest comes from its element at 0 K, and any atom that it replaces returns to its own, so no compound limits their chemical potentials. The Fermi level is in the middle of HSE06's gap, and each method has its own lowest charge there. The elements have r²SCAN's structures and magnetic orders in each method, but for weak moments and moves worth under 0.05 eV, and any change that r²SCAN found in a larger supercell is added in each. Unless it's noted otherwise, the r²SCAN and rev-vdW-DF2 values are VASP's, shifted by our DFT code's difference from it on single points in r²SCAN. The HSE06 value comes from the same code and supercells as its levels, with no dispersion forces. The rev-vdW-DF2 value comes from single points in VASP on r²SCAN's structures and spins, at each charge within 0.5 eV of the lowest in r²SCAN. HSE06's and rev-vdW-DF2's formation energies haven't been checked against measurements. HSE06's value rests on elemental W, and a hybrid is poorly suited to a metal with partly filled d bands.", "r²SCAN": {"program": "VASP, shifted towards our DFT code", "charge": 0, "energy_eV": 5.88}, "HSE06": {"program": "our DFT code", "charge": 0, "energy_eV": 5.99, "by_charge_with_fermi_level_at_valence_band_top_eV": {"+1": 5.17, "0": 5.99, "−1": 7.47}}, "rev-vdW-DF2": {"program": "VASP, shifted towards our DFT code", "charge": 0, "energy_eV": 5.98}, "agreement": {"on_the_sign": "they agree", "spread_eV": 0.11, "spread_as_percent_of_the_mean_size": 2}}, "explaining_quantities": {"about": "These are for the first supercell, and the charges that came out stable, except those whose energy is only an estimate. Each functional relaxes from the last one's structure, and stops once it's predicted to gain under 8 meV more (16 in r²SCAN, after its first step), so distances may be a few hundredths of an Å off its own minimum, or still the last one's. One k-point can split bonds that should be equal, by as much as 6% for a soft centre in a narrow gap, and so a splitting of that size doesn't show a real distortion. A guest's move off its site may be false too. Orbitals are Kohn–Sham ones at the supercell's one k-point, which misses the band edges, and count from that functional's own valence-band top with no correction for the cell's charge, so they aren't transition levels. The nearest atoms needn't all be bonded.", "host_band_edges_on_r²SCAN's_structure_with_the_mean_potentials_aligned": {"r²SCAN": {"valence_band_top_eV": 0.0, "conduction_band_bottom_eV": 1.44}, "HSE06": {"valence_band_top_eV": -0.38, "conduction_band_bottom_eV": 1.58}}, "host_static_permittivity_in_r²SCAN_principal_values": [8.8, 8.8, 8.8], "r²SCAN": {"moments_and_shares": "within VASP's atomic spheres", "nearest_atoms_of_the_replaced_atom_Å": {"P": [1.96, 1.96, 1.97, 1.97]}, "by_charge": {"+1": {"nearest_atoms_Å": {"P": [2.23, 2.23, 2.27, 2.27]}, "largest_move_of_a_host_atom_Å": 0.34, "the_cell's_moment_μB": 2, "moment_on_the_guest_μB": 1.48, "highest_filled_orbital": {"eV": -0.38, "percent_on_the_guest": 67}, "lowest_empty_orbital": {"eV": 0.92, "percent_on_the_guest": 77}}, "0": {"nearest_atoms_Å": {"P": [2.2, 2.2, 2.23, 2.23]}, "guest_off_its_site_Å": 0.08, "largest_move_of_a_host_atom_Å": 0.29, "the_cell's_moment_μB": 1, "moment_on_the_guest_μB": 0.72, "highest_filled_orbital": {"eV": 0.73, "percent_on_the_guest": 76}, "lowest_empty_orbital": {"eV": 1.23, "percent_on_the_guest": 72}}, "-1": {"nearest_atoms_Å": {"P": [2.19, 2.19, 2.21, 2.21]}, "guest_off_its_site_Å": 0.01, "largest_move_of_a_host_atom_Å": 0.25, "the_cell's_moment_μB": 0, "highest_filled_orbital": {"eV": 1.0, "percent_on_the_guest": 74}, "lowest_empty_orbital": {"eV": 2.04, "percent_on_the_guest": 38}}}}, "HSE06": {"moments_and_shares": "Hirshfeld's and Voronoi's, in our DFT code", "nearest_atoms_of_the_replaced_atom_Å": {"P": [1.96, 1.96, 1.97, 1.97]}, "by_charge": {"+1": {"no_atom_moved_in_this_functional": true, "nearest_atoms_Å": {"P": [2.23, 2.23, 2.27, 2.27]}, "largest_move_of_a_host_atom_Å": 0.34, "the_cell's_moment_μB": 2, "moment_on_the_guest_μB": 1.37, "highest_filled_orbital": {"eV": -0.51, "percent_on_the_guest": 46}, "lowest_empty_orbital": {"eV": 1.59, "percent_on_the_guest": 47}}, "0": {"nearest_atoms_Å": {"P": [2.21, 2.21, 2.24, 2.24]}, "guest_off_its_site_Å": 0.09, "largest_move_of_a_host_atom_Å": 0.3, "the_cell's_moment_μB": 1, "moment_on_the_guest_μB": 0.66, "highest_filled_orbital": {"eV": 0.68, "percent_on_the_guest": 50}, "lowest_empty_orbital": {"eV": 1.96, "percent_on_the_guest": 41}}, "-1": {"no_atom_moved_in_this_functional": true, "nearest_atoms_Å": {"P": [2.19, 2.19, 2.21, 2.21]}, "guest_off_its_site_Å": 0.01, "largest_move_of_a_host_atom_Å": 0.25, "the_cell's_moment_μB": 0, "highest_filled_orbital": {"eV": 0.98, "percent_on_the_guest": 47}, "lowest_empty_orbital": {"eV": 2.61, "percent_on_the_guest": 14}}}}, "DD-RSH-CAM": {"moments_and_shares": "Hirshfeld's and Voronoi's, in our DFT code", "nearest_atoms_of_the_replaced_atom_Å": {"P": [1.96, 1.96, 1.97, 1.97]}, "by_charge": {"+1": {"nearest_atoms_Å": {"P": [2.23, 2.23, 2.29, 2.29]}, "largest_move_of_a_host_atom_Å": 0.36, "the_cell's_moment_μB": 2, "moment_on_the_guest_μB": 1.4, "highest_filled_orbital": {"eV": -0.52, "percent_on_the_guest": 7}, "lowest_empty_orbital": {"eV": 1.69, "percent_on_the_guest": 46}}, "0": {"nearest_atoms_Å": {"P": [2.21, 2.21, 2.24, 2.24]}, "guest_off_its_site_Å": 0.09, "largest_move_of_a_host_atom_Å": 0.3, "the_cell's_moment_μB": 1, "moment_on_the_guest_μB": 0.67, "highest_filled_orbital": {"eV": 0.66, "percent_on_the_guest": 49}, "lowest_empty_orbital": {"eV": 1.98, "percent_on_the_guest": 40}}, "-1": {"no_atom_moved_in_this_functional": true, "nearest_atoms_Å": {"P": [2.19, 2.19, 2.21, 2.21]}, "guest_off_its_site_Å": 0.01, "largest_move_of_a_host_atom_Å": 0.25, "the_cell's_moment_μB": 0, "highest_filled_orbital": {"eV": 0.91, "percent_on_the_guest": 47}, "lowest_empty_orbital": {"eV": 2.62, "percent_on_the_guest": 10}}}}}, "structure": {"host": {"relaxed_in": "r²SCAN", "relaxed_by": "our DFT code", "cell": {"a": 4.536}, "sites": [["B", "4a", 0, 0, 0], ["P", "4c", 0.25, 0.25, 0.25]], "starting_structure": "a measured one from the Crystallography Open Database"}, "defect_in_r²SCAN": {"supercell_vectors_Å": [[-6.804, 0.0, 6.804], [0.0, 6.804, 6.804], [-6.804, 6.804, 0.0]], "the_16_nearest_atoms_from_the_guest_by_charge_Å": {"+1": [["P", -1.34, -1.33, 1.18], ["P", 1.34, 1.33, 1.18], ["P", 1.26, -1.25, -1.42], ["P", -1.26, 1.25, -1.42], ["B", 2.31, -0.02, 2.17], ["B", -2.31, 0.02, 2.17], ["B", -0.02, 2.31, 2.17], ["B", 0.02, -2.31, 2.17], ["B", -2.3, 2.3, -0.14], ["B", 2.3, -2.3, -0.14], ["B", -2.3, -2.3, -0.17], ["B", 2.3, 2.3, -0.17], ["B", -0.01, -2.29, -2.43], ["B", 0.01, 2.29, -2.43], ["B", -2.29, -0.02, -2.43], ["B", 2.29, 0.02, -2.43]], "0": [["P", -1.31, -1.29, 1.2], ["P", 1.31, 1.29, 1.21], ["P", -1.24, 1.26, -1.36], ["P", 1.24, -1.26, -1.36], ["B", 0.0, 2.29, 2.22], ["B", 0.01, -2.29, 2.22], ["B", -2.31, 0.0, 2.23], ["B", 2.32, 0.0, 2.23], ["B", -2.29, 2.29, -0.09], ["B", -2.29, -2.29, -0.11], ["B", 2.3, -2.29, -0.09], ["B", 2.3, 2.3, -0.11], ["B", -2.28, 0.0, -2.38], ["B", 2.29, 0.0, -2.38], ["B", 0.0, -2.29, -2.39], ["B", 0.0, 2.3, -2.39]], "-1": [["P", 1.26, 1.26, 1.28], ["P", -1.26, -1.26, 1.28], ["P", -1.28, 1.28, -1.27], ["P", 1.28, -1.28, -1.27], ["B", 2.29, 2.29, 0.01], ["B", -2.29, -2.29, 0.01], ["B", -2.3, 0.01, -2.29], ["B", 2.3, -0.01, -2.29], ["B", -0.01, 2.3, -2.29], ["B", 0.01, -2.3, -2.29], ["B", 2.3, 0.0, 2.31], ["B", -2.3, 0.0, 2.31], ["B", 0.0, 2.3, 2.31], ["B", 0.0, -2.3, 2.31], ["B", 2.31, -2.31, -0.01], ["B", -2.31, 2.31, -0.01]]}}}, "notes": {"on all the methods": ["Charges from +3 to −1 were calculated, in a supercell of 54 atoms whose images lie 9.6 Å apart. There, at one mean-value k-point, away from Γ, VASP relaxed 75 defect structures with PBEsol, and then, with r²SCAN, the best at each charge that the defect held. A relaxation stops, often at its first step in the second functional, once it is predicted to gain under 4 meV more in the first or 8 meV in the second (16 after its first step), and that gain is counted. One that runs out of steps may have up to 50 meV left. The size correction (after Kumagai and Oba) uses a static permittivity of 8.8. Of the structures in PBEsol, 48 began from random distortions, at charges of +2, +1, 0 and −1. Where PBEsol left other forms near the best there, the lowest few were relaxed in r²SCAN too. Last, six in PBEsol began from the best structure of a nearby charge. That stage found no clearly lower state that is counted.", "Only the nearest neighbours are listed, so longer bonds may be left out.", "Every value leaves out spin–orbit coupling, which in r²SCAN hardly changes the host's gap. It is strong in the 5d shell of W, so any level or spin that involves that shell is less sure.", "The host was relaxed with its symmetry kept. On a coarser k-mesh that both codes took, VASP's gap with the supercell's PAW files differs from our DFT code's in HSE06 by −0.009 eV (−0.5%), and in DD-RSH-CAM by +0.012 eV (+0.6%).", "DD-RSH-CAM's share of exact exchange comes from the electronic permittivity in r²SCAN, and wasn't made self-consistent. Fitted to the screening in the random-phase approximation on r²SCAN's bands, its inverse range is 1.42 Å⁻¹.", "The search can still miss a lower structure. In 91 settled defects of a random sample, twelve further random starting structures at each charge that they held lowered the least energy at some Fermi level by over 0.1 eV in 11, in r²SCAN's first supercell. The median of those falls was 0.4 eV (17% of the gap), and the largest 1.9 eV. Counting unstable charges too, 27 of 424 states fell by over 0.1 eV. This record's values include no such further random structures.", "To scale any error here, 0.1 eV is 5.1% of this crystal's gap in HSE06. The tests and other runs of ours that the methods' notes cite mostly used earlier builds of the programs."], "on r²SCAN": ["Aligned by the mean electrostatic potential, HSE06's valence-band top lies 0.38 eV below r²SCAN's, and its conduction-band bottom 0.14 eV above r²SCAN's, whose gap is 1.44 eV with the supercell's settings. Unless it is said below, a deep level stays put while those edges move, so its depth changes by that edge's shift.", "With r²SCAN, VASP also relaxed the states that are stable or nearly so in a larger supercell, of 128 atoms whose images lie 12.8 Å apart, and corrected them likewise. That changed their energies by −0.17 eV at +1, −0.27 eV at 0 and −0.48 eV at −1. In that cell they and the perfect crystal were last relaxed with four k-points in place of one, which by itself changed their energies by up to 0.09 eV. The results include those changes, while the structures and the relaxation that follows a capture are the first cell's. Any other charge takes the change of the nearest one that was repeated. Counting from the valence-band top, the first cell alone gave (+1/0) at 1.00 eV; (0/−1) at 1.72 eV. A still larger cell might move (+1/0), (0/−1) and the formation energy by up to as much again, either way.", "At a charge of +1, with two unpaired electrons and 77% of the atoms' spin on one W, it has 4 P at 2.23 to 2.27 Å, where B had 4 P at 1.96 Å. At a charge of 0, with one unpaired electron and 76% of the atoms' spin on one W, it has 4 P at 2.20 to 2.23 Å, where B had 4 P at 1.96 Å. At a charge of −1, it has 4 P at 2.20 Å, where B had 4 P at 1.96 Å.", "At a charge of +1 the defect can capture an electron from the conduction-band bottom, which frees 1.07 eV. The atoms then move, by 0.9 amu^½ Å in mass-weighted distance, and give 0.09 eV to phonons, so the emission peaks at 0.98 eV. By the forces that set off that motion, the phonons' mean energy is 67 meV, and so the Huang–Rhys factor is 1.3. That makes the band 0.18 eV wide at half its height in the cold, and 0.19 eV at 300 K. The two states' parabolas cross 2.8 eV up, which is the classical barrier to capture without light. Any error in HSE06's gap passes into these energies. Stiff modes rule the phonons' mean energy, so the Huang–Rhys factor is a lower bound. This isn't the light of a transition within W's own d or f shells, which wasn't calculated. In our tests of an earlier version of this method in GaN, emission peaks were 0.15 to 0.9 eV too low, or 4 to 26% of its gap.", "Where W has a partly filled d or f shell, its levels are less sure, since r²SCAN misplaces such a shell.", "The supercell's shape and volume were held, and the strain around this W reaches its images, so the formation energies may be too high or too low.", "The size correction reaches 2.3 eV in the first supercell, so the energy at a charge of +3 is less sure.", "The chemical potentials rest on energies at 0 K in r²SCAN, by our DFT code, of the elements, the host and any competing phases, each relaxed within its symmetry and searched for lower magnetic states in small cells. Those phases were picked from lists of known and predicted crystals by earlier calculations and learned potentials' estimates, so one may have been missed. Unmeasured cells that seem to be only the host with a little of the guest weren't counted.", "The formation energy depends only on the difference between the two chemical potentials, and other pairs may give the same."], "on HSE06": ["Our DFT code then relaxed the perfect cell and five of the defect's structures in HSE06, on the same lattice. The perfect cell's atoms hardly moved. The valence-band top is the perfect cell's highest level, moved by HSE06's step from its k-point to the true top, and the gap of 2.0 eV is HSE06's by our DFT code.", "At each structure's end our DFT code searched for a lower electronic state, with the net spin free. The atoms were held in that search, so it can miss a state that is lower only once they have moved. For the states that count it found none more than 0.03 eV lower.", "With r²SCAN, VASP also relaxed the states that are stable or nearly so in a larger supercell, of 128 atoms whose images lie 12.8 Å apart, and corrected them likewise. That changed their energies by −0.17 eV at +1, −0.27 eV at 0 and −0.48 eV at −1. In that cell they and the perfect crystal were last relaxed with four k-points in place of one, which by itself changed their energies by up to 0.09 eV. HSE06 wasn't run in that cell, and its energies at those charges are given the same changes. A still larger cell might move a level by up to as much again, either way. Any other charge takes the change of the nearest one that was repeated.", "As the Fermi level rises through the gap, the defect's charge goes from +1 to 0, then −1. (+1/0) lies 0.82 eV above the valence-band top and 1.15 eV below the conduction-band bottom. (0/−1) lies 1.48 eV above the valence-band top and 0.48 eV below the conduction-band bottom.", "Counting from the valence-band top, the study from r²SCAN's energies, in the same gap, has (+1/0) at 0.89 eV; (0/−1) at 1.52 eV.", "At a charge of +1, with two unpaired electrons and 68% of the atoms' spin on one W, it has 4 P at 2.23 to 2.27 Å, where B had 4 P at 1.96 Å. At a charge of 0, with one unpaired electron and 65% of the atoms' spin on one W, it has 4 P at 2.21 to 2.24 Å, where B had 4 P at 1.96 Å. At a charge of −1, it has 4 P at 2.20 Å, where B had 4 P at 1.96 Å.", "The defect's own relaxation in HSE06 gained 0.00 eV at +3, 0.02 eV at +2, 0.00 eV at +1, 0.01 eV at 0 and 0.00 eV at −1.", "At a charge of +1 the defect can capture an electron from the conduction-band bottom, which frees 1.15 eV. The atoms then move, by 0.7 amu^½ Å in mass-weighted distance, and give 0.08 eV to phonons, so the emission peaks at 1.07 eV. They relax too little within the cell for the phonons' energy to be told from noise, but by a classical estimate the band is 0.15 eV wide at half its height at 300 K. As it came, that energy is 68 meV, for a Huang–Rhys factor of 1.1, which is only for information. The two states' parabolas cross 3.8 eV up, which is the classical barrier to capture without light. Any error in HSE06's gap passes into these energies. This isn't the light of a transition within W's own d or f shells, which wasn't calculated. With so little relaxation the barrier can't be told from noise either. This hybrid's light, as it's calculated here, wasn't checked against measurement.", "Where W has a partly filled d or f shell, its levels are less sure, since its starting structures and spins come from semilocal functionals, and a hybrid too can misplace such a shell."], "on DD-RSH-CAM": ["Our DFT code then relaxed the perfect cell and five of the defect's structures in DD-RSH-CAM, on the same lattice. The perfect cell's atoms hardly moved. The valence-band top is the perfect cell's highest level, moved by DD-RSH-CAM's step from its k-point to the true top, and the gap of 2.0 eV is DD-RSH-CAM's by our DFT code. DD-RSH-CAM's share of exact exchange falls from 100% at short range to 11% at long range, which is the inverse of the crystal's electronic permittivity, and is half way between at 0.3 Å.", "At each structure's end our DFT code searched for a lower electronic state, with the net spin free. The atoms were held in that search, so it can miss a state that is lower only once they have moved. For the states that count it found none more than 0.03 eV lower.", "With r²SCAN, VASP also relaxed the states that are stable or nearly so in a larger supercell, of 128 atoms whose images lie 12.8 Å apart, and corrected them likewise. That changed their energies by −0.17 eV at +1, −0.27 eV at 0 and −0.48 eV at −1. In that cell they and the perfect crystal were last relaxed with four k-points in place of one, which by itself changed their energies by up to 0.09 eV. DD-RSH-CAM wasn't run in that cell, and its energies at those charges are given the same changes. A still larger cell might move a level by up to as much again, either way. Any other charge takes the change of the nearest one that was repeated.", "Counting from the valence-band top, the study from r²SCAN's energies, in HSE06's gap of 2.0 eV, has (+1/0) at 0.89 eV; (0/−1) at 1.52 eV. That puts (+1/0) 1.07 eV and (0/−1) 0.44 eV below HSE06's conduction-band bottom.", "At a charge of +1, with two unpaired electrons and 70% of the atoms' spin on one W, it has 4 P at 2.23 to 2.29 Å, where B had 4 P at 1.96 Å. At a charge of 0, with one unpaired electron and 66% of the atoms' spin on one W, it has 4 P at 2.21 to 2.24 Å, where B had 4 P at 1.96 Å. At a charge of −1, it has 4 P at 2.20 Å, where B had 4 P at 1.96 Å.", "The defect's own relaxation in DD-RSH-CAM gained 0.00 eV at +3, 0.05 eV at +2, 0.00 eV at +1, 0.01 eV at 0 and 0.00 eV at −1.", "The atoms then move, by 1.0 amu^½ Å in mass-weighted distance, and give 0.12 eV to phonons, so the emission peaks at 0.99 eV. By the forces that set off that motion, the phonons' mean energy is 66 meV, and so the Huang–Rhys factor is 1.9. That makes the band 0.21 eV wide at half its height in the cold, and 0.23 eV at 300 K. The two states' parabolas cross 2.0 eV up, which is the classical barrier to capture without light. Any error in DD-RSH-CAM's gap passes into these energies. Stiff modes rule the phonons' mean energy, so the Huang–Rhys factor is a lower bound. This isn't the light of a transition within W's own d or f shells, which wasn't calculated. This hybrid's light, as it's calculated here, wasn't checked against measurement.", "Where W has a partly filled d or f shell, its levels are less sure, since its starting structures and spins come from semilocal functionals, and a hybrid too can misplace such a shell."]}, "run_times": ["HSE06 single point, with a search for lower states, in our DFT code, 2 runs (54 atoms): 46 to 149 s each on 8 vCPUs (AMD EPYC).", "HSE06 relaxation, with a search for lower states, in our DFT code, 6 runs (54 atoms): 23 to 313 s each on 8 vCPUs (AMD EPYC, Intel Xeon).", "HSE06 band edges of the host in our DFT code (2 atoms): 7 s on 16 vCPUs (AMD EPYC).", "DD-RSH-CAM single point, with a search for lower states, in our DFT code, 2 runs (54 atoms): 90 to 116 s each on 8 vCPUs (AMD EPYC).", "DD-RSH-CAM relaxation, with a search for lower states, in our DFT code, 6 runs (54 atoms): 27 to 368 s each on 8 vCPUs (AMD EPYC, Intel Xeon).", "DD-RSH-CAM band edges of the host in our DFT code (2 atoms): 8 s on 16 vCPUs (AMD EPYC).", "HSE06 single point of a reference in our DFT code, 2 runs (1 to 12 atoms): 13 to 14 s each on 8 vCPUs (AMD EPYC).", "r²SCAN single point, with a search for lower states, in our DFT code, 4 runs (54 atoms): 22 to 28 s each on 8 vCPUs (AMD EPYC).", "r²SCAN single point of a reference in our DFT code, 2 runs (1 to 12 atoms): 4 s each on 8 vCPUs (AMD EPYC).", "G₀W₀ of the host in our DFT code (2 atoms): 6 s on 16 vCPUs (AMD EPYC).", "G₀W₀ of a doped supercell in our DFT code (54 atoms): 15 s on 16 vCPUs (AMD EPYC)."]}